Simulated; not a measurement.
{"series": "Fluorite oxides with 4 Sc on cation sites and 2 anion vacancies, in a cell of 32 formula units, as a (111) film at -2% strain", "what_changes": "the host", "about": "These values are gathered from the members' own records, and the series may have further members that aren't given here. A pair of members is compared in the methods that have both. The methods disagree on it if two put it in opposite orders, each by more than any stated margin, and it's otherwise too close to tell if one is within that margin. Signs are counted likewise. A percentage is null where the mean size is within the margin. Agreement between methods doesn't show that they're right.", "quantities": [{"quantity": "the tetragonal (P4₂/nmc) phase's energy over that of the polar phase in the film's named orientation, in meV per formula unit", "methods_and_checks": ["DFT, from structures that the learned potential PET-MAD proposed. Each semilocal functional has its own relaxations, and any other method is a single point on those of r²SCAN+rVV10. A film is a bulk cell, strained from its own composition's stress-free polar phase. This phase takes its lowest orientation on that plane in r²SCAN+rVV10, while the polar one that it's set against isn't turned. The other methods mostly keep that orientation, which needn't be their lowest. The nearest checks against measurements follow, for r²SCAN+rVV10. The tetragonal phase's energy over the monoclinic's at 0 K, against the heats of that change in hot HfO2 and ZrO2: 28% too high on 2 values (mark 30%); the change is 98% off. This missed our marks. Whether the dopants with which one lab found a high remanent polarisation (Y, La, Sr, Ba, Nd, Sm and Er) favour polar over monoclinic HfO2, at 6.25%, more than those with a low one (Al, Ga, In, Mg, Co and Ni): 42 of 42 pairs go the right way. This met our marks. The order within either group wasn't tested. Which way HfO2's phases move with more Y, Sr, Ba, Mg or Ce, against experiment: 5 of 6 go the right way. This met our marks. The wrong one is Mg's."], "members": [{"member": "Hf0.5Zr0.5O2", "note": "Its own record lists a doubt. The cell that is listed as the polar phase is strongly distorted, and lies 32% of the way to the tetragonal phase. Of the Hf and Zr that could have eight bonds in the tetragonal cell, fewer keep them in r²SCAN (57%) than in r²SCAN+rVV10 (90%). So that cell has distorted there, and part of the difference between the functionals is one of structure.", "LDA": -19.8, "HSE06": -5.1}, {"member": "HfO2", "note": "Its own record lists a doubt. The cell that is listed as tetragonal is so only on average. It has distorted with the cell's own period, and only 67% of the Hf and Zr that could have eight bonds keep them. An undistorted tetragonal phase would lie higher.", "r²SCAN": -3.0, "PBEsol": -8.6, "LDA": -17.9, "HSE06": -11.8}, {"member": "ZrO2", "note": "No value, as the polar phase relaxed to a structure nearer to the tetragonal phase."}]}, {"quantity": "the best-oriented polar phase's energy over that of the polar phase in the film's named orientation, in meV per formula unit", "methods_and_checks": ["DFT, from structures that the learned potential PET-MAD proposed. Each semilocal functional has its own relaxations, and any other method is a single point on those of r²SCAN+rVV10. A film is a bulk cell, strained from its own composition's stress-free polar phase. This phase takes its lowest orientation on that plane in r²SCAN+rVV10, while the polar one that it's set against isn't turned. The other methods mostly keep that orientation, which needn't be their lowest. The nearest checks against measurements follow, for r²SCAN+rVV10. The tetragonal phase's energy over the monoclinic's at 0 K, against the heats of that change in hot HfO2 and ZrO2: 28% too high on 2 values (mark 30%); the change is 98% off. This missed our marks. Whether the dopants with which one lab found a high remanent polarisation (Y, La, Sr, Ba, Nd, Sm and Er) favour polar over monoclinic HfO2, at 6.25%, more than those with a low one (Al, Ga, In, Mg, Co and Ni): 42 of 42 pairs go the right way. This met our marks. The order within either group wasn't tested. Which way HfO2's phases move with more Y, Sr, Ba, Mg or Ce, against experiment: 5 of 6 go the right way. This met our marks. The wrong one is Mg's."], "members": [{"member": "Hf0.5Zr0.5O2", "note": "Its own record lists a doubt. The cell that is listed as the polar phase is strongly distorted, and lies 32% of the way to the tetragonal phase. The cell that is listed as the best-oriented polar phase is strongly distorted, and lies 31% of the way to the tetragonal phase.", "LDA": -0.2}, {"member": "HfO2", "r²SCAN+rVV10": -1.1, "r²SCAN": -1.2, "PBEsol": -1.0, "LDA": -1.0, "HSE06": -1.1}, {"member": "ZrO2", "note": "No value, as the polar phase relaxed to a structure nearer to the tetragonal phase."}]}, {"quantity": "the polar phase's gap, in eV", "methods_and_checks": ["DFT, from structures that the learned potential PET-MAD proposed. Each semilocal functional has its own relaxations, and any other method is a single point on those of r²SCAN+rVV10. A film is a bulk cell, strained from its own composition's stress-free polar phase. The gap counts a defect's level. The nearest checks against measurements follow. The HSE06 gap, against a film of Hf0.5Zr0.5O2: 6% too high on 1 value (mark 10%). This met our marks."], "members": [{"member": "Hf0.5Zr0.5O2", "note": "Its own record lists a doubt. The cell that is listed as the polar phase is strongly distorted, and lies 32% of the way to the tetragonal phase.", "r²SCAN+rVV10": 4.16, "r²SCAN": 4.18, "PBEsol": 3.69, "LDA": 3.71, "HSE06": 5.32}, {"member": "HfO2", "r²SCAN+rVV10": 4.41, "r²SCAN": 4.45, "PBEsol": 3.89, "LDA": 3.89, "HSE06": 5.53}, {"member": "ZrO2", "note": "No value, as the polar phase relaxed to a structure nearer to the tetragonal phase."}], "agreement": {"margin": 0.03, "all methods": {"on_each_member's_sign": {"agree": 2, "disagree": 0}, "on_each_pair's_order": {"agree": 1, "disagree": 0}}, "r²SCAN against r²SCAN+rVV10": {"on_each_member's_sign": {"agree": 2, "disagree": 0}, "on_each_pair's_order": {"agree": 1, "disagree": 0}, "mean_difference": 0.03, "mean_absolute_difference_as_percent_of_the_mean_size": 0.7, "mean_absolute_difference_in_changes_between_members_as_percent_of_their_mean_size": 8.0}, "PBEsol against r²SCAN+rVV10": {"on_each_member's_sign": {"agree": 2, "disagree": 0}, "on_each_pair's_order": {"agree": 1, "disagree": 0}, "mean_difference": -0.495, "mean_absolute_difference_as_percent_of_the_mean_size": 11.6, "mean_absolute_difference_in_changes_between_members_as_percent_of_their_mean_size": 20.0}, "LDA against r²SCAN+rVV10": {"on_each_member's_sign": {"agree": 2, "disagree": 0}, "on_each_pair's_order": {"agree": 1, "disagree": 0}, "mean_difference": -0.485, "mean_absolute_difference_as_percent_of_the_mean_size": 11.3, "mean_absolute_difference_in_changes_between_members_as_percent_of_their_mean_size": 28.0}, "HSE06 against r²SCAN+rVV10": {"on_each_member's_sign": {"agree": 2, "disagree": 0}, "on_each_pair's_order": {"agree": 1, "disagree": 0}, "mean_difference": 1.14, "mean_absolute_difference_as_percent_of_the_mean_size": 26.6, "mean_absolute_difference_in_changes_between_members_as_percent_of_their_mean_size": 16.0}}}, {"quantity": "the barrier to uniform reversal by the tetragonal structure, in meV per formula unit", "methods_and_checks": ["DFT, from structures that the learned potential PET-MAD proposed. Each semilocal functional has its own relaxations, and any other method is a single point on those of r²SCAN+rVV10. A film is a bulk cell, strained from its own composition's stress-free polar phase. A barrier is its top over the starting state, so it leaves out the larger climb from any lower structure on the way. Barriers have no measured values. The nearest checks against measurements follow, for r²SCAN+rVV10. The steepest slope of a uniform reversal's energy against its polarisation, on the route where it's least, against the coercive fields along c of (111) HfO2 films with Ce, Y or Zr: 7.7 times as large on 5 values (mark 50%). This missed our marks. Films switch by nuclei and moving walls."], "members": [{"member": "Hf0.5Zr0.5O2", "note": "Its own record lists a doubt. The cell that is listed as the polar phase is strongly distorted, and lies 32% of the way to the tetragonal phase. In LDA, the reversed state of the route by the tetragonal structure relaxed to a structure nearer to the tetragonal phase.", "r²SCAN": 19.0, "PBEsol": 17.1, "HSE06": 14.7}, {"member": "HfO2", "note": "Its own record lists a doubt. On the route by the tetragonal structure, in r²SCAN+rVV10, r²SCAN, PBEsol and LDA, an atom ends on another site than its own, as when it fills a vacancy. That hop is part of the route's energies and of the charge that it moves.", "r²SCAN+rVV10": 56.8, "r²SCAN": 58.2, "PBEsol": 51.3, "LDA": 47.4, "HSE06": 55.3}, {"member": "ZrO2", "note": "No value, as the polar phase relaxed to a structure nearer to the tetragonal phase."}]}, {"quantity": "the barrier on the lowest free path found, in meV per formula unit", "methods_and_checks": ["DFT, from structures that the learned potential PET-MAD proposed. Each semilocal functional has its own relaxations, and any other method is a single point on those of r²SCAN+rVV10. A film is a bulk cell, strained from its own composition's stress-free polar phase. A barrier is its top over the starting state, so it leaves out the larger climb from any lower structure on the way. On a free path the rows of atoms needn't reverse in step, so its barrier depends on the cell's size. The main method is r²SCAN+rVV10. The other methods have only the saddle that is highest in the main one. Barriers have no measured values. The nearest checks against measurements follow, for r²SCAN+rVV10. The steepest slope of a uniform reversal's energy against its polarisation, on the route where it's least, against the coercive fields along c of (111) HfO2 films with Ce, Y or Zr: 7.7 times as large on 5 values (mark 50%). This missed our marks. Films switch by nuclei and moving walls."], "members": [{"member": "Hf0.5Zr0.5O2", "note": "Not every route had a reversed state to search towards. Its own record lists a doubt. The cell that is listed as the polar phase is strongly distorted, and lies 32% of the way to the tetragonal phase. In LDA no saddle was found near the free path's top, so it has no value there. The structure found as the free path's top lies no higher than an end of its path in HSE06 (9.9 meV per formula unit), so it's no top there, and isn't given as a barrier.", "r²SCAN": 13.7, "PBEsol": 12.0}, {"member": "HfO2", "note": "The free path began as the route by the tetragonal structure. Its own record lists a doubt. On the route by the tetragonal structure, in r²SCAN+rVV10, r²SCAN, PBEsol and LDA, an atom ends on another site than its own, as when it fills a vacancy. That hop is part of the route's energies and of the charge that it moves.", "r²SCAN+rVV10": 30.4, "r²SCAN": 33.6, "PBEsol": 27.3, "LDA": 22.3, "HSE06": 31.9}, {"member": "ZrO2", "note": "No value, as the polar phase relaxed to a structure nearer to the tetragonal phase."}]}, {"quantity": "the polarisation that reverses by the tetragonal structure, in μC/cm²", "methods_and_checks": ["DFT, from structures that the learned potential PET-MAD proposed. Each semilocal functional has its own relaxations, and any other method is a single point on those of r²SCAN+rVV10. A film is a bulk cell, strained from its own composition's stress-free polar phase. The nearest checks against measurements follow, for r²SCAN+rVV10. The polarisation by the tetragonal route, against spontaneous ones inferred from Y-doped HfO2 films: 12% off on 3 values (mark 20%). This met our marks. That polarisation, against √3 times the remanent one of (111) HfO2 films with Ce, Y or Zr: 2.1 times as large on 5 values (mark 20%); the changes are 46% off; 2 of 2 go the right way. This missed our marks. A remanent value counts only the part of a film that is polar and switches."], "members": [{"member": "Hf0.5Zr0.5O2", "note": "Its own record lists a doubt. The cell that is listed as the polar phase is strongly distorted, and lies 32% of the way to the tetragonal phase. In LDA, the reversed state of the route by the tetragonal structure relaxed to a structure nearer to the tetragonal phase.", "r²SCAN": 40.4, "PBEsol": 41.5}, {"member": "HfO2", "note": "Its own record lists a doubt. On the route by the tetragonal structure, in r²SCAN+rVV10, r²SCAN, PBEsol and LDA, an atom ends on another site than its own, as when it fills a vacancy. That hop is part of the route's energies and of the charge that it moves.", "r²SCAN+rVV10": 52.2, "r²SCAN": 51.1, "PBEsol": 52.6, "LDA": 54.0}, {"member": "ZrO2", "note": "No value, as the polar phase relaxed to a structure nearer to the tetragonal phase."}]}]}